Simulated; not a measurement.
{"formula": "Sr4SnTe5", "space_group": "I4", "property": "Mössbauer parameters", "of": {"nucleus": "119Sn"}, "method": {"name": "r²SCAN+rVV10", "program": "dft", "known_error": "In our tests its isomer shifts missed 27 measured ones by 0.12 mm/s on average, and its splittings were typically a quarter off, and too large for tin(II)."}, "notes": ["The parameters are for atoms at rest. Velocities are for the γ ray of 23.87 keV. The splitting has the sign of eQVzz, for the excited level's tabulated quadrupole moment Q of −132 mb (Stone, IAEA, INDC(NDS)-0833, 2021).", "The isomer shift is against CaSnO₃ or SnO₂, from the density at the nucleus by a straight line that is fitted to the measured shifts of 27 sites. How well it ranks similar crystals hasn't been tested.", "Spin–orbit coupling is left out, which can move the gradients at and beside Sn and Te. In our tests it moved some heavy elements' by next to nothing, and Bi's in Bi₂Se₃ by over half.", "The remaining notes are on the crystal's structure and ground state.", "The gap in r²SCAN+rVV10 is typically 20 to 30% too narrow, by our tests."], "structure": {"cell": {"a": 10.467, "c": 6.631}, "sites": [["Sr", "8c", 0.0996, 0.3, 0], ["Sn", "2a", 0, 0, 0.4781], ["Te", "2a", 0, 0, 0.0229], ["Te", "8c", 0.0982, 0.2948, 0.4993]], "relaxed_in": "r²SCAN+rVV10", "starting_structure": "a guess, made by putting other elements into a known structure and scaling its cell"}, "values": {"sites": {"Sn": {"isomer_shift_mm_per_s": 3.73, "quadrupole_splitting_mm_per_s": 0.59, "Vzz_1e21_V_per_m2": -7.1, "asymmetry": 0, "Vzz_axis": "along c (towards a neighbouring Te)"}}}, "ground_state": {"method": "r²SCAN+rVV10", "program": "dft", "energy_above_hull_meV_per_atom": 23, "magnetic_order": "none"}, "notes_on_the_results": {"notes": ["By Löwdin's projections, Sn's valence shell holds 1.91 s and 1.77 p electrons, of which the p orbital along the axis of Vzz holds 0.63 electrons, and the two across it 0.57 each on average. These counts move charge from anions to cations, so they compare only between sites with like neighbours, and to about 0.03 electron. In our tests an imbalance of under 0.2 electron followed the gradient poorly. In a few test crystals an s electron was worth about +3.6 mm/s of shift, and a p electron −0.4."]}, "run_times": {"this_property": ["r²SCAN+rVV10 single point with electric field gradients (10 atoms, 108 k-points): 32 s on 4 vCPUs (AMD EPYC).", "r²SCAN+rVV10 single point (10 atoms, 108 k-points): 46 s on 4 vCPUs (AMD EPYC).", "Together these used 5.2 vCPU-minutes."]}}